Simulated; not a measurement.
{"material": "amorphous SiO₂/largely crystalline HfO₂ with an oxide layer of 50% Ga and 50% Tc", "family": "dipole layers between amorphous silica and largely crystalline hafnia", "design": {"dopant": "Ga", "codopant": "Tc", "share": 50}, "added_cations_1e14_per_cm2": {"Ga": 3.63, "Tc": 3.63}, "method": "Learned potentials made this structure. NEP89 quenched the two films, and PET-MAD relaxed them, and then, with every mass set to 25 u, melted the middle of the stack at 5000 K, held it at 3200 K for 4.5 ps, cooled it to 1400 K in 9 ps and then to 100 K, and relaxed it. r²SCAN at 500 eV (PAW, Γ point, dipole correction) then relaxed it for up to 12 steps, towards 0.12 eV/Å. Atoms tagged 0 stayed where the potentials put them, and those tagged 2 moved as one body. The undoped stacks' and crystalline oxides' values were calculated beforehand in the DFT code, with the same PAW files. A threshold shift is the vacuum step of a blank, which is the same stack with a layer of HfO₂, less this stack's. In trials with Tc alone, no chain of bonds joined the silica to the hafnia in 8 of 11 cells. The shift of such a cell is that of two separate faces with the oxide between them, and not of a bonded gate stack.", "check_against_measurements": "This method missed its check: for six elements, differences between mean shifts were 0.32 V off, where 0.25 was allowed and predicting no change gives 0.44. That supports a large change's direction, and not its size. The other quantities are unchecked. No measured shift was compared for Ga. No measured shift was compared for Tc.", "limits": "There is no silicon channel, gate metal or fixed charge, and the layer was put at the interface by hand. The potentials have no explicit long-range electrostatics. PET-MAD's energies favour large dipoles more than r²SCAN's do, so it probably exaggerates differences between layers. The slab's free faces can set its gap. The melt's height is fixed by an assumed volume for each oxide, which the added thickness mostly repeats.", "note": "This is one small glass. Its step scatters from glass to glass by 0.6 to 1.2 V, depending on the layer, so only the mean of many is a prediction. A state's shares are as the DFT code divides it among the atoms, and another division would give other shares.", "zero_of_the_shifts": "The blank only adds HfO₂ to HfO₂, which should shift nothing, yet its vacuum step lies 0.26 ± 0.05 V from that of the stack with no layer, for an unknown cause. So the zero of these shifts is unsure by about that much, and those from the blank were mostly more negative than the measured ones. This layer's mean shift is negative from the blank and positive from the stack with no layer, so the calculation doesn't show which way it moves a threshold.", "threshold_shift_of_all_cells_V": {"mean": -0.066, "standard_error": 0.079, "cells": 108, "mean_from_the_stack_with_no_layer": 0.228}, "r2SCAN": {"vacuum_step_hafnia_less_silica_eV": -0.464, "slab_gap_eV": 0.807, "highest_filled_state_shares": {"O": 0.95, "Si": 0.0, "Hf": 0.05, "Ga": 0.0, "Tc": 0.0}, "lowest_empty_state_shares": {"O": 0.46, "Si": 0.0, "Hf": 0.01, "Ga": 0.02, "Tc": 0.51}, "threshold_shift_V": -1.081, "largest_force_left_eV_per_angstrom": 0.099, "dopants": {"Ga": {"effective_coordination_number": 3.77, "oxygen_bond_angstrom": 1.842, "share_of_its_oxygens_on_Si": 0.23, "share_of_its_oxygens_on_Hf": 0.31}, "Tc": {"effective_coordination_number": 4.24, "oxygen_bond_angstrom": 1.755, "share_of_its_oxygens_on_Si": 0.16, "share_of_its_oxygens_on_Hf": 0.32}}, "Si_O_Si_bridges": 45, "oxygens_on_one_Si": 6, "O_O_bonds": 0}, "structure_from_the_learned_potentials": {"cell_angstrom": [10.5, 10.5, 31.0], "elements": "O Si Si Si O O O Si O O O O O O O Si O O Si Si O O Si O O Si O O Si O Si O Si O Si O O O Si O O O O O Si Si O O O Si O O O O Si O O Si O O O O O Si O Si O Si Si Si O O O O O Hf O Hf O O Hf Hf Hf Hf Hf O O O Hf O O O O Hf O Hf O O O O O O O O O O O O O Hf O Hf Hf O Hf Hf O O O O Hf Hf O O O Hf O O Hf O Hf Hf Hf O O O Hf O O O O Hf O O Ga Ga Tc O O Ga O O O O O O O O O Tc O Ga O Tc O O O O O Tc O O", "tags": "1110101001101010110001001000111010000111111011110110101010000101001110101111211111112121212222212212122212221221222111112111222111222211221221211111111111111111111111111111", "positions_angstrom": [[1.439, 5.27, 21.622], [6.454, 9.06, 10.701], [1.826, 7.96, 12.132], [6.634, 8.382, 7.686], [6.092, 1.503, 14.906], [3.826, 2.789, 9.001], [7.332, 10.23, 11.372], [9.465, 2.589, 8.453], [0.504, 2.255, 7.99], [7.949, 6.001, 13.316], [0.838, 8.08, 10.84], [0.215, 10.23, 7.947], [6.915, 7.644, 11.337], [9.564, 5.928, 6.266], [4.905, 9.399, 10.974], [0.152, 10.073, 6.312], [0.316, 2.488, 12.262], [5.222, 3.207, 10.998], [8.408, 1.641, 6.017], [4.251, 2.934, 7.461], [5.741, 6.997, 7.688], [4.606, 10.496, 13.396], [5.97, 5.375, 7.608], [7.142, 5.053, 6.545], [6.623, 5.135, 11.521], [5.689, 0.572, 6.279], [8.088, 7.968, 7.142], [10.138, 7.206, 8.577], [10.407, 1.485, 11.055], [2.722, 6.596, 11.884], [5.584, 4.678, 10.407], [8.391, 1.663, 7.652], [3.75, 2.662, 10.62], [6.766, 9.087, 9.128], [2.854, 0.858, 6.324], [1.548, 0.157, 5.652], [4.211, 0.313, 5.609], [1.185, 1.001, 10.166], [0.113, 6.84, 10.08], [7.438, 3.206, 13.231], [4.196, 5.517, 10.132], [8.766, 8.527, 12.841], [2.652, 3.778, 11.154], [4.683, 4.481, 7.162], [8.256, 7.131, 12.137], [3.94, 10.264, 11.946], [2.781, 5.341, 14.244], [9.388, 2.268, 10.052], [3.076, 2.492, 6.399], [7.555, 1.942, 14.297], [1.277, 5.662, 9.973], [6.43, 4.784, 9.044], [9.33, 6.512, 11.053], [9.149, 4.119, 8.057], [6.936, 4.729, 13.042], [2.651, 0.53, 7.935], [2.63, 9.358, 12.15], [9.586, 7.378, 7.043], [9.504, 0.503, 5.618], [8.792, 3.213, 5.618], [6.974, 1.133, 5.428], [3.593, 1.192, 11.248], [6.045, 9.573, 6.773], [5.02, 0.281, 14.93], [5.433, 1.809, 7.315], [8.686, 4.574, 6.563], [9.86, 0.14, 11.72], [8.53, 10.091, 12.447], [2.686, 5.39, 10.786], [1.196, 0.878, 8.569], [8.165, 0.59, 13.64], [10.424, 8.464, 6.146], [8.498, 2.769, 21.85], [1.463, 2.749, 21.916], [10.191, 5.531, 19.707], [8.515, 6.846, 20.281], [10.233, 1.36, 23.757], [3.256, 4.163, 21.417], [4.944, 8.003, 21.871], [8.49, 5.312, 21.611], [5.039, 1.524, 20.274], [10.218, 4.12, 21.41], [10.254, 9.443, 21.422], [6.747, 9.447, 21.441], [6.733, 5.139, 25.145], [1.53, 7.999, 21.892], [4.984, 9.091, 25.51], [4.99, 2.777, 21.93], [4.984, 7.723, 24.039], [6.782, 5.534, 19.691], [3.229, 3.888, 23.559], [6.733, 6.606, 23.751], [10.236, 3.888, 23.562], [10.232, 5.137, 25.148], [3.231, 1.359, 23.754], [8.495, 1.483, 20.093], [4.98, 3.842, 25.51], [1.486, 9.087, 25.511], [6.652, 2.818, 19.973], [10.232, 6.607, 23.755], [1.553, 0.051, 21.666], [1.485, 3.841, 25.522], [1.482, 1.03, 25.572], [8.483, 1.034, 25.571], [3.228, 8.03, 19.921], [8.479, 6.285, 25.569], [6.74, 3.886, 23.562], [4.984, 1.032, 25.564], [3.244, 0.254, 19.709], [4.983, 2.473, 24.038], [6.74, 9.136, 23.556], [1.454, 1.525, 20.246], [1.482, 7.722, 24.037], [1.482, 6.284, 25.569], [8.484, 7.724, 24.037], [1.542, 6.744, 20.233], [1.862, 1.307, 17.852], [3.237, 7.034, 15.835], [10.325, 2.81, 19.94], [8.523, 8.009, 21.938], [10.233, 10.384, 25.142], [3.241, 9.389, 21.416], [6.703, 0.322, 19.943], [8.633, 6.653, 17.953], [3.235, 6.608, 23.755], [6.735, 10.388, 25.141], [10.235, 9.137, 23.555], [8.505, 10.494, 21.651], [6.754, 4.147, 21.419], [6.793, 8.007, 20.042], [1.482, 2.475, 24.046], [8.485, 2.477, 24.044], [3.232, 10.384, 25.141], [8.488, 3.842, 25.521], [8.42, 1.739, 18.167], [10.285, 0.322, 19.902], [3.232, 5.136, 25.146], [6.736, 1.358, 23.752], [4.927, 0.047, 21.69], [4.985, 6.284, 25.572], [8.486, 9.091, 25.512], [4.944, 6.804, 20.171], [3.232, 9.136, 23.554], [10.074, 4.189, 17.376], [8.17, 3.014, 17.026], [1.615, 6.755, 14.932], [4.348, 5.452, 15.081], [0.698, 1.119, 14.808], [0.587, 3.872, 14.784], [6.743, 5.788, 17.84], [4.27, 4.415, 16.383], [1.316, 6.475, 18.058], [4.806, 1.363, 18.056], [5.056, 5.295, 21.591], [1.107, 7.764, 13.558], [5.557, 6.712, 15.382], [5.351, 7.0, 17.981], [3.233, 2.744, 20.014], [10.253, 8.002, 19.997], [1.093, 2.498, 13.948], [7.118, 4.44, 16.784], [4.684, 8.049, 16.583], [2.769, 2.532, 13.808], [10.245, 5.856, 17.598], [3.662, 0.804, 15.794], [5.47, 9.465, 15.726], [0.05, 6.405, 15.909], [3.362, 9.289, 17.504], [8.582, 2.429, 15.392], [3.362, 0.528, 17.589], [5.473, 4.728, 13.824], [3.256, 5.569, 19.904]]}, "structure_after_r2SCAN": {"cell_angstrom": [10.5, 10.5, 31.0], "elements": "O Si Si Si O O O Si O O O O O O O Si O O Si Si O O Si O O Si O O Si O Si O Si O Si O O O Si O O O O O Si Si O O O Si O O O O Si O O Si O O O O O Si O Si O Si Si Si O O O O O Hf O Hf O O Hf Hf Hf Hf Hf O O O Hf O O O O Hf O Hf O O O O O O O O O O O O O Hf O Hf Hf O Hf Hf O O O O Hf Hf O O O Hf O O Hf O Hf Hf Hf O O O Hf O O O O Hf O O Ga Ga Tc O O Ga O O O O O O O O O Tc O Ga O Tc O O O O O Tc O O", "tags": "1110101001101010110001001000111010000111111011110110101010000101001110101111211111112121212222212212122212221221222111112111222111222211221221211111111111111111111111111111", "positions_angstrom": [[1.977, 6.011, 21.704], [6.592, 9.234, 10.715], [1.94, 8.107, 12.101], [6.634, 8.382, 7.686], [6.214, 1.877, 14.828], [3.826, 2.789, 9.001], [7.558, 10.387, 11.3], [9.465, 2.589, 8.453], [0.504, 2.255, 7.99], [8.064, 6.214, 13.322], [0.961, 8.222, 10.796], [0.215, 10.23, 7.947], [7.023, 7.841, 11.415], [9.564, 5.928, 6.266], [5.087, 9.665, 11.06], [0.152, 10.073, 6.312], [0.466, 2.682, 12.205], [5.253, 3.328, 11.006], [8.408, 1.641, 6.017], [4.251, 2.934, 7.461], [5.741, 6.997, 7.688], [4.623, 10.769, 13.473], [5.97, 5.375, 7.608], [7.142, 5.053, 6.545], [6.613, 5.326, 11.55], [5.689, 0.572, 6.279], [8.088, 7.968, 7.142], [10.138, 7.206, 8.577], [10.514, 1.606, 11.065], [2.778, 6.695, 11.905], [5.62, 4.794, 10.429], [8.391, 1.663, 7.652], [3.785, 2.78, 10.619], [6.766, 9.087, 9.128], [2.854, 0.858, 6.324], [1.548, 0.157, 5.652], [4.211, 0.313, 5.609], [1.244, 1.055, 10.156], [0.187, 6.975, 10.08], [7.614, 3.467, 13.207], [4.246, 5.644, 10.124], [8.868, 8.744, 12.924], [2.7, 3.911, 11.131], [4.683, 4.481, 7.162], [8.38, 7.363, 12.191], [4.046, 10.459, 12.002], [3.033, 5.679, 14.546], [9.43, 2.3, 10.062], [3.076, 2.492, 6.399], [7.71, 2.234, 14.304], [1.337, 5.795, 9.977], [6.43, 4.784, 9.044], [9.434, 6.722, 11.108], [9.149, 4.119, 8.057], [7.053, 4.963, 13.05], [2.651, 0.53, 7.935], [2.795, 9.466, 12.118], [9.586, 7.378, 7.043], [9.504, 0.503, 5.618], [8.792, 3.213, 5.618], [6.974, 1.133, 5.428], [3.6, 1.348, 11.304], [6.045, 9.573, 6.773], [5.18, 0.643, 14.946], [5.433, 1.809, 7.315], [8.686, 4.574, 6.563], [10.04, 0.297, 11.843], [8.656, 10.301, 12.492], [2.74, 5.516, 10.78], [1.196, 0.878, 8.569], [8.256, 0.854, 13.634], [10.424, 8.464, 6.146], [9.061, 3.507, 21.965], [2.034, 3.5, 22.026], [10.667, 6.19, 19.776], [9.048, 7.569, 20.409], [10.808, 2.122, 23.884], [3.818, 4.871, 21.538], [5.516, 8.753, 21.992], [9.05, 6.056, 21.745], [5.622, 2.255, 20.36], [10.77, 4.834, 21.562], [10.822, 10.156, 21.544], [7.308, 10.18, 21.562], [7.308, 5.901, 25.272], [2.098, 8.743, 22.001], [5.559, 9.853, 25.637], [5.568, 3.515, 22.023], [5.559, 8.485, 24.167], [7.327, 6.226, 19.824], [3.803, 4.651, 23.687], [7.307, 7.369, 23.878], [10.811, 4.65, 23.69], [10.807, 5.9, 25.275], [3.805, 2.121, 23.881], [9.065, 2.194, 20.203], [5.555, 4.604, 25.637], [2.06, 9.85, 25.638], [7.226, 3.54, 20.068], [10.806, 7.369, 23.882], [2.13, 0.794, 21.781], [2.06, 4.603, 25.649], [2.057, 1.792, 25.699], [9.057, 1.796, 25.698], [3.794, 8.739, 20.058], [9.054, 7.048, 25.696], [7.314, 4.648, 23.689], [5.558, 1.794, 25.691], [3.808, 0.91, 19.799], [5.558, 3.235, 24.166], [7.315, 9.898, 23.684], [2.003, 2.248, 20.361], [2.057, 8.484, 24.164], [2.056, 7.046, 25.696], [9.058, 8.487, 24.164], [2.126, 7.473, 20.34], [2.333, 1.852, 18.014], [3.622, 7.55, 15.848], [10.89, 3.531, 20.07], [9.085, 8.756, 22.041], [10.808, 11.147, 25.27], [3.811, 10.111, 21.569], [7.268, 1.034, 20.043], [9.119, 7.236, 18.068], [3.809, 7.37, 23.882], [7.31, 11.15, 25.268], [10.81, 9.899, 23.683], [9.071, 11.231, 21.758], [7.318, 4.86, 21.552], [7.342, 8.72, 20.157], [2.057, 3.237, 24.173], [9.06, 3.239, 24.171], [3.807, 11.146, 25.268], [9.063, 4.604, 25.648], [9.038, 2.381, 18.26], [10.856, 1.02, 20.025], [3.806, 5.899, 25.273], [7.311, 2.121, 23.879], [5.486, 0.802, 21.788], [5.559, 7.046, 25.699], [9.061, 9.853, 25.64], [5.516, 7.509, 20.32], [3.807, 9.898, 23.682], [10.536, 4.775, 17.494], [8.572, 3.517, 17.041], [1.971, 7.208, 14.991], [4.672, 5.852, 15.25], [0.843, 1.441, 14.806], [0.668, 4.198, 14.646], [7.239, 6.342, 17.974], [4.647, 4.888, 16.601], [1.849, 6.98, 18.217], [5.311, 1.961, 18.109], [5.625, 6.033, 21.735], [1.262, 7.979, 13.556], [5.909, 7.05, 15.555], [5.851, 7.579, 18.092], [3.8, 3.426, 20.13], [10.815, 8.673, 20.115], [1.225, 2.794, 13.898], [7.579, 4.998, 16.893], [5.05, 8.53, 16.712], [2.899, 2.869, 13.789], [10.725, 6.43, 17.794], [3.979, 1.229, 15.943], [5.762, 9.847, 15.684], [0.521, 6.987, 16.103], [3.915, 9.819, 17.703], [8.699, 2.728, 15.431], [3.85, 1.077, 17.798], [5.662, 5.016, 13.958], [3.833, 6.268, 20.032]]}, "run_times": ["melt and quench of 2 cells with the learned potential PET-MAD, 64 runs (172 atoms): 3,094 to 6,171 s each on 4 vCPUs (AMD EPYC, Intel Xeon).", "r²SCAN relaxation, 128 runs (172 atoms): 133 to 1,219 s each on 16 vCPUs (AMD EPYC, Intel Xeon).", "HSE06 single point, 4 runs (172 atoms): 680 to 1,584 s each on 16 vCPUs (AMD EPYC, Intel Xeon)."]}